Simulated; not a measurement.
{"formula": "CrFePd4", "space_group": "P4/mmm", "property": "altermagnetism and spin splitting", "method": {"name": "r²SCAN", "program": "dft", "known_error": "Its classing of a given order agreed with a second analysis for all 137 antiferromagnets in our tests, so it is as sure as the calculated order and structure."}, "notes": ["In the calculated order, spins are opposed in all of the Cr–Cr pairs at 2.76 Å and in none of the Fe–Fe pairs at 2.76 Å. The real crystal's pattern can be another.", "The remaining notes are on the crystal's structure and ground state.", "r²SCAN puts the magnetic metals Cr, Fe and Co too low in energy beside many of their compounds, so one that has been made can seem unstable, most of all where that element is among its competing phases.", "r²SCAN can give a metal moments that are too large, or that the real one lacks, and can choose the wrong order."], "values": {"is_altermagnet": false, "largest_spin_moment_within_a_sphere_μB": 3.35}, "structure": {"cell": {"a": 2.756, "c": 11.332}, "sites": [["Cr", "1a", 0, 0, 0], ["Fe", "1d", 0.5, 0.5, 0.5], ["Pd", "2g", 0, 0, 0.3436], ["Pd", "2h", 0.5, 0.5, 0.1625]], "relaxed_in": "r²SCAN", "starting_structure": "a calculated one from the Alexandria database"}, "ground_state": {"method": "r²SCAN", "program": "dft", "energy_above_hull_meV_per_atom": 7, "magnetic_order": "antiferromagnetic"}, "notes_on_the_results": {"notes": ["It isn't an altermagnet, since a translation takes one spin's atoms to the other's, which makes the two spins' bands the same at every k-point. None of the orders that were searched is one."]}}